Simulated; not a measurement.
{"formula": "BaAs2S4", "space_group": "P2_1/c", "property": "electric field gradients and quadrupole couplings", "method": {"name": "r²SCAN+rVV10", "program": "dft", "known_error": "In our tests on 74 crystals, 83 quadrupole couplings of various elements lay typically 10% from the measured ones, and within 25% four times in five, though small ones can be far off."}, "notes": ["The gradients are for atoms at rest. Vzz is the tensor's principal value of largest size. A coupling is the size of eQVzz/h, for the isotope's tabulated quadrupole moment Q (Stone, IAEA, INDC(NDS)-0833, 2021). A site's number counts its element's sites in the structure's order.", "The remaining notes are on the crystal's structure and ground state.", "The gap in r²SCAN+rVV10 is typically 20 to 30% too narrow, by our tests."], "caution": "Some of these results are doubtful; see the notes after them.", "values": {"sites": {"Ba1": {"Vzz_1e21_V_per_m2": 7.48, "asymmetry": 0.26, "isotope": "137Ba", "quadrupole_coupling_size_MHz": 42.7, "highest_NQR_line_MHz": 21.6}, "Ba2": {"Vzz_1e21_V_per_m2": -4.38, "asymmetry": 0.9, "isotope": "137Ba", "quadrupole_coupling_size_MHz": 25.0, "highest_NQR_line_MHz": 14.1}, "As1": {"Vzz_1e21_V_per_m2": -13.3, "asymmetry": 0.41, "Vzz_axis": "at 35° to its shortest bond (to S)", "isotope": "75As", "quadrupole_coupling_size_MHz": 99.8, "highest_NQR_line_MHz": 51.3}, "As2": {"Vzz_1e21_V_per_m2": -17.8, "asymmetry": 0.43, "Vzz_axis": "at 53° to its shortest bond (to S)", "isotope": "75As", "quadrupole_coupling_size_MHz": 134, "highest_NQR_line_MHz": 68.8}, "As3": {"Vzz_1e21_V_per_m2": -17.1, "asymmetry": 0.49, "Vzz_axis": "at 49° to its shortest bond (to S)", "isotope": "75As", "quadrupole_coupling_size_MHz": 128, "highest_NQR_line_MHz": 66.7}, "As4": {"Vzz_1e21_V_per_m2": -18.1, "asymmetry": 0.42, "Vzz_axis": "at 49° to its shortest bond (to S)", "isotope": "75As", "quadrupole_coupling_size_MHz": 136, "highest_NQR_line_MHz": 70.1}, "S1": {"Vzz_1e21_V_per_m2": 15.0, "asymmetry": 0.72, "isotope": "33S", "quadrupole_coupling_size_MHz": 25.2, "highest_NQR_line_MHz": 13.6}, "S2": {"Vzz_1e21_V_per_m2": 13.2, "asymmetry": 0.89, "isotope": "33S", "quadrupole_coupling_size_MHz": 22.1, "highest_NQR_line_MHz": 12.4}, "S3": {"Vzz_1e21_V_per_m2": -15.8, "asymmetry": 0.5, "isotope": "33S", "quadrupole_coupling_size_MHz": 26.5, "highest_NQR_line_MHz": 13.8}, "S4": {"Vzz_1e21_V_per_m2": 15.5, "asymmetry": 0.03, "isotope": "33S", "quadrupole_coupling_size_MHz": 26.0, "highest_NQR_line_MHz": 13.0}, "S5": {"Vzz_1e21_V_per_m2": 15.6, "asymmetry": 0.11, "isotope": "33S", "quadrupole_coupling_size_MHz": 26.2, "highest_NQR_line_MHz": 13.1}, "S6": {"Vzz_1e21_V_per_m2": 14.8, "asymmetry": 0.19, "isotope": "33S", "quadrupole_coupling_size_MHz": 24.8, "highest_NQR_line_MHz": 12.5}, "S7": {"Vzz_1e21_V_per_m2": -16.2, "asymmetry": 0.73, "isotope": "33S", "quadrupole_coupling_size_MHz": 27.2, "highest_NQR_line_MHz": 14.7}, "S8": {"Vzz_1e21_V_per_m2": -17.4, "asymmetry": 0.52, "isotope": "33S", "quadrupole_coupling_size_MHz": 29.2, "highest_NQR_line_MHz": 15.2}}}, "structure": {"cell": {"a": 8.817, "b": 8.119, "c": 19.849, "beta": 101.96}, "sites": [["Ba", "4e", 0.0279, 0.055, 0.2989], ["Ba", "4e", 0.4717, 0.5381, 0.1815], ["As", "4e", 0.0315, 0.7028, 0.9772], ["As", "4e", 0.2062, 0.5293, 0.6283], ["As", "4e", 0.3497, 0.1546, 0.4945], ["As", "4e", 0.3682, 0.0057, 0.8801], ["S", "4e", 0.0335, 0.155, 0.1462], ["S", "4e", 0.1253, 0.5021, 0.0734], ["S", "4e", 0.1439, 0.1658, 0.9663], ["S", "4e", 0.2459, 0.677, 0.7274], ["S", "4e", 0.2781, 0.1526, 0.7842], ["S", "4e", 0.2971, 0.5492, 0.9179], ["S", "4e", 0.4284, 0.1359, 0.1523], ["S", "4e", 0.4733, 0.6905, 0.5522]], "relaxed_in": "r²SCAN+rVV10", "starting_structure": "a guess, made by putting other elements into another crystal's structure, and relaxing or resizing it with learned potentials"}, "ground_state": {"method": "r²SCAN+rVV10", "program": "dft", "energy_above_hull_meV_per_atom": 0, "magnetic_order": "none"}, "notes_on_the_results": {"notes": ["By Löwdin's projections, As2's p orbital along the axis of Vzz holds 1.11 electrons, and the two across it 0.81 each on average; As3's p orbital along the axis of Vzz holds 1.08 electrons, and the two across it 0.82 each on average; As4's p orbital along the axis of Vzz holds 1.10 electrons, and the two across it 0.81 each on average. These counts move charge from anions to cations, so they compare only between sites with like neighbours, and to about 0.03 electron. In our tests such counts followed large changes of a gradient, but not always those of about 10%.", "Where the asymmetry is near 1, Vzz's sign and axis say little.", "The remaining notes are on the crystal's structure and ground state.", "Learned potentials relaxed some other structures of this formula and put them higher, and DFT didn't calculate them, so one may still be lower."]}, "run_times": {"this_property": ["r²SCAN+rVV10 single point with electric field gradients (56 atoms, 32 k-points): 55 s on 16 vCPUs (Intel Xeon).", "r²SCAN+rVV10 single point (56 atoms, 32 k-points): 52 s on 16 vCPUs (AMD EPYC).", "Together these used 29 vCPU-minutes."]}}